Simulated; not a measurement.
{"formula": "Fe3NiIr4", "space_group": "I4/mmm", "property": "relaxed structure and formation energy", "method": {"name": "r²SCAN", "program": "dft", "known_error": "On magnetic metals in our tests, it missed measured formation enthalpies by 0.08 eV per atom and volumes by 2% on average. Its competing phases and elements may have used any of our builds. Put on one zero, their energies agreed within 0.13 meV per atom in nine of ten, but about one magnetic run in fifty ended in another state."}, "notes": ["A learned potential took the relaxation's first steps, and DFT finished it. No distortion of lower symmetry was looked for, except any that an order of spins or orbitals brings, so the crystal may be unstable against one.", "The values with spin–orbit coupling rest on a further run, with no atom moved and the spins started along c. All the others leave it out.", "The hull is built from a list of measured and predicted phases of these elements, in the same method. Most of those were relaxed by a learned potential and then loosely by DFT, which in a few left the potential's cell as it was.", "In our tests the cohesive energies of 22 transition metals missed by 0.4 eV per atom on average, and a compound carries its elements' errors in proportion.", "The states at the Fermi level are averaged over about 0.1 eV.", "A label such as Fe1 counts that element's sites, in the structure's order.", "The formation energy is relative to ferromagnetic bcc Fe, ferromagnetic fcc Ni and fcc Ir.", "Our list of phases has no other structure of this formula, so none was compared.", "r²SCAN puts the magnetic metals Cr, Fe and Co too low in energy beside many of their compounds, so one that has been made can seem unstable, most of all where that element is among its competing phases. In our tests, the formation energies of CoSb, Co₂P, Zr₂Co, HfCo₂, FeGe, FeSi and Cr₃Si lay about 0.1 to 0.2 eV per atom above measured ones, but those of Pt's alloys with Cr or Fe (CrPt₃, FePt, FePt₃ and Fe₃Pt) lay about as far below.", "r²SCAN can give a metal moments that are too large, or that the real one lacks, and can choose the wrong order."], "structure": {"cell": {"a": 3.908, "c": 13.736}, "sites": [["Fe", "2a", 0, 0, 0], ["Fe", "4e", 0, 0, 0.2503], ["Ni", "2b", 0, 0, 0.5], ["Ir", "8g", 0, 0.5, 0.1248]], "relaxed_in": "r²SCAN", "before_relaxation": {"source": "a calculated one from the Alexandria database", "space_group": "I4/mmm", "cell": {"a": 3.796, "c": 14.4}, "sites": [["Fe", "2a", 0, 0, 0], ["Fe", "4e", 0, 0, 0.2517], ["Ni", "2b", 0, 0, 0.5], ["Ir", "8g", 0, 0.5, 0.1261]]}}, "values": {"formation_energy_eV_per_atom": -0.132, "energy_above_hull_meV_per_atom": 28, "cohesive_energy_eV_per_atom": 6.02, "band_gap_eV": 0.0, "states_at_fermi_level_per_eV_per_atom": 0.54, "unenhanced_sommerfeld_coefficient_mJ_per_K2_per_mol_of_atoms": 1.28, "density_g_per_cm3": 15.76, "volume_Å3_per_atom": 13.11, "magnetic_order": "antiferromagnetic", "kind_of_order_is_decided_in_this_method": true, "net_moment_μB_per_formula_unit": 0.0, "formation_energy_with_spin_orbit_eV_per_atom": -0.132, "band_gap_with_spin_orbit_eV": 0.0, "states_at_fermi_level_with_spin_orbit_per_eV_per_atom": 0.54, "dimensions_of_bonding": 3, "is_polar": false, "nearest_neighbours_Å": {"Fe–Ir": 2.6, "Ni–Ir": 2.6}, "neighbours": {"Fe1": "8 Ir at 2.60 Å and 4 Ni at 2.76 Å [cuboctahedron]", "Fe2": "8 Ir (4 at 2.60 and 4 at 2.61 Å) and 4 Fe at 2.76 Å [cuboctahedron]", "Ni": "8 Ir at 2.60 Å and 4 Fe at 2.76 Å [cuboctahedron]", "Ir": "6 Fe (4 at 2.60 and 2 at 2.61 Å), 2 Ni at 2.60 Å and 4 Ir at 2.76 Å [cuboctahedron]"}, "shortest_distances_of_other_pairs_Å": {"Ni–Ni": 3.91}, "lowest_mixture_of_other_formulas": [{"formula": "FeIr", "space_group": "Pm-3m", "share_of_atoms": 0.611, "formation_energy_eV_per_atom": -0.2, "structure_is_by_analogy": true}, {"formula": "FeIr7", "space_group": "Fm-3m", "share_of_atoms": 0.222, "formation_energy_eV_per_atom": -0.071, "structure_is_from": "Alexandria"}, {"formula": "FeNi3", "space_group": "Pm-3m", "share_of_atoms": 0.167, "formation_energy_eV_per_atom": -0.13, "structure_is_from": "the Materials Project"}], "energy_above_that_mixture_meV_per_atom": 28}, "run_times": {"relaxation_and_ground_state": ["The learned potential PET-OMat, first guess at the structure, which DFT may not use (8 atoms): 7 s on 4 vCPUs (AMD EPYC).", "r²SCAN single point, 5 runs (spin-polarised): from 26 s (8 atoms, 100 k-points) to 4.0 min (8 atoms, 512 k-points, light settings) on 4 vCPUs (AMD EPYC), summing to 9.3 min.", "r²SCAN relaxation, 8 runs (spin-polarised): from 6 s (8 atoms, 400 k-points, 2 steps) to 61 s (16 atoms, 200 k-points, 12 steps) on 16 vCPUs, summing to 3.1 min.", "r²SCAN single point, 16 runs: from 8 s (8 atoms, 400 k-points, light settings) to 28 s (8 atoms, 512 k-points, spin-polarised, light settings) on 4 vCPUs (AMD EPYC), summing to 4.8 min.", "r²SCAN single point, 12 runs (16 atoms, spin-polarised): from 7 s (256 k-points, light settings) to 48 s (448 k-points) on 16 vCPUs, summing to 4.3 min.", "r²SCAN single point with band energies (16 atoms, 480 k-points, bands at 168 k-points, spin-polarised): 44 s on 16 vCPUs (AMD EPYC).", "r²SCAN single point with density of states (16 atoms, 162 k-points, 1,296-point k-mesh for the density of states, spin-polarised): 31 s on 16 vCPUs (AMD EPYC).", "r²SCAN+SOC single point with density of states (16 atoms, 162 k-points, 1,296-point k-mesh for the density of states): 2.5 min on 16 vCPUs (Intel Xeon).", "Together these used 4.0 vCPU-hours."]}}